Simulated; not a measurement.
{"formula": "AgAuZn4", "space_group": "C2/m", "property": "relaxed structure and formation energy", "method": {"name": "r²SCAN", "program": "dft", "known_error": "On alloys and other crystals with few anions or none in our tests, it missed measured formation enthalpies by 0.05 eV per atom and volumes by 1.5% on average. Its competing phases and elements may have used any of our builds. Put on one zero, their energies agreed within 0.13 meV per atom in nine of ten, but about one magnetic run in fifty ended in another state."}, "notes": ["The values with spin–orbit coupling rest on a further run, with no atom moved. All the others leave it out.", "The hull is built from a list of measured and predicted phases of these elements, in the same method. Most of those were relaxed by a learned potential and then loosely by DFT, which in a few left the potential's cell as it was.", "In our tests the cohesive energies of 22 transition metals missed by 0.4 eV per atom on average, and a compound carries its elements' errors in proportion.", "The states at the Fermi level are averaged over about 0.1 eV.", "A label such as Zn1 counts that element's sites, in the structure's order.", "The formation energy is relative to fcc Ag, fcc Au and hcp Zn.", "Our list of phases has no other structure of this formula, so none was compared."], "values": {"formation_energy_eV_per_atom": -0.096, "energy_above_hull_meV_per_atom": 40, "cohesive_energy_eV_per_atom": 2.13, "band_gap_eV": 0.0, "states_at_fermi_level_per_eV_per_atom": 0.21, "unenhanced_sommerfeld_coefficient_mJ_per_K2_per_mol_of_atoms": 0.5, "density_g_per_cm3": 10.42, "volume_Å3_per_atom": 15.04, "magnetic_order": "none", "formation_energy_with_spin_orbit_eV_per_atom": -0.103, "band_gap_with_spin_orbit_eV": 0.0, "states_at_fermi_level_with_spin_orbit_per_eV_per_atom": 0.21, "dimensions_of_bonding": 3, "is_polar": false, "nearest_neighbours_Å": {"Zn–Zn": 2.66, "Ag–Zn": 2.72, "Au–Zn": 2.72}, "neighbours": {"Ag": "10 Zn (4 at 2.72, 4 at 2.73 and 2 at 2.84 Å) and 2 Au at 3.11 Å", "Au": "10 Zn (4 at 2.72, 4 at 2.73 and 2 at 2.85 Å) and 2 Ag at 3.11 Å", "Zn1": "7 Zn at 2.66 to 3.11 Å, 3 Ag (2 at 2.72 and 1 at 2.84 Å) and 2 Au at 2.73 Å", "Zn2": "7 Zn at 2.66 to 3.11 Å, 3 Au (2 at 2.72 and 1 at 2.85 Å) and 2 Ag at 2.73 Å"}, "lowest_mixture_of_other_formulas": [{"formula": "AuZn3", "space_group": "Pm-3n", "share_of_atoms": 0.667, "formation_energy_eV_per_atom": -0.18, "structure_is_from": "the Materials Project"}, {"formula": "Ag6Zn7", "space_group": "R-3m", "share_of_atoms": 0.271, "formation_energy_eV_per_atom": -0.052, "structure_is_from": "Alexandria"}, {"formula": "Ag2Zn", "space_group": "P-62m", "share_of_atoms": 0.062, "formation_energy_eV_per_atom": -0.038, "structure_is_from": "Alexandria"}], "energy_above_that_mixture_meV_per_atom": 40}, "structure": {"cell": {"a": 4.561, "b": 8.645, "c": 4.591, "beta": 94.33}, "sites": [["Ag", "2a", 0, 0, 0], ["Au", "2d", 0, 0.5, 0.5], ["Zn", "4g", 0, 0.329, 0], ["Zn", "4h", 0, 0.1709, 0.5]], "relaxed_in": "r²SCAN", "before_relaxation": {"source": "a calculated one from the Alexandria database", "space_group": "P-1", "cell": {"a": 4.631, "b": 4.795, "c": 4.951, "alpha": 85.86, "beta": 83.13, "gamma": 61.26}, "sites": [["Ag", "1a", 0, 0, 0], ["Au", "1f", 0.5, 0, 0.5], ["Zn", "2i", 0.1676, 0.6622, 0.5076], ["Zn", "2i", 0.3318, 0.3365, 0.0048]]}}, "notes_on_the_results": {"notes": ["DFT reaches this structure both by itself and after a learned potential has taken the relaxation's first steps. No distortion of lower symmetry was looked for, except any that an order of spins or orbitals brings, so the crystal may be unstable against one.", "The crystal's relaxation began in space group P-1 with 6 atoms in the primitive cell, and ended within 0.03 Å of the higher symmetry of space group C2/m.", "No lower state came from starting with parallel spins."]}, "run_times": {"relaxation_and_ground_state": ["The learned potential PET-MAD, first guess at the structure, which DFT may not use (6 atoms): 15 s on 4 vCPUs (AMD EPYC).", "r²SCAN single point, 3 runs (6 atoms): from 11 s (336 k-points, light settings) to 13 s (120 k-points, spin-polarised) on 4 vCPUs (AMD EPYC), summing to 37 s.", "r²SCAN single point, 2 runs (6 atoms, 336 k-points, spin-polarised, light settings): 7 to 10 s each on 16 vCPUs (AMD EPYC).", "r²SCAN relaxation, 3 runs (6 atoms): from 9 s (180 k-points, 5 steps) to 41 s (1,080 k-points, 10 steps) on 16 vCPUs (AMD EPYC), summing to 75 s.", "r²SCAN single point with band energies (6 atoms, 560 k-points, bands at 1,266 k-points): 17 s on 16 vCPUs (AMD EPYC).", "r²SCAN single point with density of states (6 atoms, 252 k-points, 2,016-point k-mesh for the density of states): 11 s on 16 vCPUs (AMD EPYC).", "r²SCAN+SOC single point with density of states (6 atoms, 252 k-points, 2,016-point k-mesh for the density of states): 53 s on 16 vCPUs (AMD EPYC).", "Together these used 50 vCPU-minutes."]}}